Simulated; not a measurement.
{"formula": "Ra2PoBr2", "space_group": "P-3m1", "property": "spin–orbit splittings at the band edges", "method": {"name": "r²SCAN with spin–orbit coupling", "program": "dft", "known_error": "In our tests on 11 semiconductors with no atom heavier than tellurium, r²SCAN's split-off energies were typically 5% under the measured ones (in Carrier and Wei, arXiv:cond-mat/0403409), while its gaps are usually too narrow, and its spin splittings have had only one test against measurement (Sakano et al., arXiv:1205.3005)."}, "notes": ["The bands, and so the gap, were made self-consistent with spin–orbit coupling, with no atom moved.", "The crystal has an inversion, which with time reversal keeps every level twofold, so no band's spins are split.", "The remaining notes are on the crystal's structure and ground state.", "Nearly all the compounds of Po and Ra from which the hull is built are copies of like elements' compounds, so a missing competing phase is likelier than usual.", "Without spin–orbit coupling, the gap in r²SCAN+rVV10 of a compound of Pb, Bi or Po can be far wider than the real one, as it is in PbTe and Bi₂Te₃.", "With spin–orbit coupling a gap in r²SCAN+rVV10 is usually too narrow, so it needn't be nearer the real one than the gap without."], "structure": {"cell": {"a": 5.375, "c": 8.774}, "sites": [["Ra", "2d", "1/3", "2/3", 0.2331], ["Po", "1a", 0, 0, 0], ["Br", "2d", "1/3", "2/3", 0.6262]], "relaxed_in": "r²SCAN+rVV10", "starting_structure": "a guess, made by putting other elements into another crystal's structure, with its cell estimated from like compounds, by learned potentials and a fit to DFT's volumes"}, "values": {"r²SCAN_gap_without_the_coupling_eV": 2.92, "r²SCAN_gap_with_the_coupling_eV": 2.32, "valence_top_at": "A", "conduction_bottom_at": "Γ", "valence_spin_splitting_meV": 0, "valence_spin_splitting_coefficient_α_eV_Å": 0, "conduction_spin_splitting_meV": 0, "conduction_spin_splitting_coefficient_α_eV_Å": 0}, "ground_state": {"method": "r²SCAN+rVV10", "program": "dft", "energy_above_hull_meV_per_atom": 27, "magnetic_order": "none"}, "notes_on_the_results": {"notes": ["Without the coupling, neither edge is a threefold level that lies clear of the other bands, so no split-off energy is given."]}, "run_times": {"this_property": ["r²SCAN single point, 2 runs (5 atoms): 9 s (75 k-points) and 16 s (240 k-points) on 4 vCPUs (Intel Xeon).", "r²SCAN single point with band energies, 4 runs (5 atoms, 75 k-points): from 8 s (bands at 6 k-points) to 19 s (bands at 38 k-points) on 4 vCPUs (Intel Xeon), summing to 47 s.", "r²SCAN+SOC single point with band energies (5 atoms, 75 k-points, with a search for the band edges over many further k-points): 60 s on 16 vCPUs (Intel Xeon).", "Together these used 21 vCPU-minutes."]}}